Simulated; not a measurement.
{"formula": "NaN3", "space_group": "R-3m", "property": "refractive index and optical absorption", "method": {"name": "r²SCAN by independent particles, moved to HSE06's gap, without excitons, local fields, phonons or spin–orbit coupling", "program": "dft", "known_error": "In our tests on 54 crystals with direct gaps over 1.2 eV, it missed the refractive index measured below the gap by 3% on average, while Abbe numbers were about a quarter too high, and absorption near the edge was often only half the measured."}, "notes": ["Local fields, which are strong in a molecule or a molecular ion, would lower the index most along its bonds, and can halve the birefringence.", "Coordinates of k are in the reciprocal axes of the conventional cell.", "The remaining notes are on the crystal's structure and ground state.", "r²SCAN makes azides too stable beside N₂. So an azide can seem stable though the real one would release energy by giving off N₂.", "The gap in r²SCAN is typically 20 to 30% too narrow, by our tests."], "structure": {"cell": {"a": 3.61, "c": 15.253}, "sites": [["Na", "3a", 0, 0, 0], ["N", "3b", 0, 0, 0.5], ["N", "6c", 0, 0, 0.4231]], "relaxed_in": "r²SCAN", "starting_structure": "a calculated one from the Materials Project"}, "values": {"refractive_index_at_long_wavelengths": 1.66, "electronic_permittivity": 2.91, "refractive_index_at_589_nm": 1.69, "refractive_index_at_589_nm_by_polarisation": {"across c": 1.39, "along c": 2.3}, "birefringence_at_long_wavelengths": 0.84, "birefringence_at_589_nm": 0.912, "abbe_number": 31, "onset_of_direct_absorption_at_1_per_μm_eV": 6.1, "onset_above_band_gap_eV": 0.75, "onset_of_direct_absorption_at_10_per_μm_eV": 6.33, "direct_absorption_at_589_nm_per_μm": 0, "efficiency_of_an_ideal_solar_cell_0.5_μm_thick_by_direct_absorption_percent": 0.0}, "measured": ["Measured: electronic permittivity 2.2.", "Measured: refractive index 1.38 (in the basal plane).", "Measured: refractive index 1.52 (along c).", "Measured: size of the birefringence 0.36 (at 589 nm)."], "ground_state": {"method": "r²SCAN", "program": "dft", "energy_above_hull_meV_per_atom": 0, "magnetic_order": "none"}, "notes_on_the_results": {"notes": ["Every transition is moved up by 0.90 eV, which makes the least direct gap 5.81 eV, as in HSE06. The band gap in HSE06 is 5.35 eV, and without phonons nothing is absorbed between the two.", "The transition across r²SCAN's least direct gap, at the zone-boundary point k = (0.5, 0, 0.5), is forbidden or nearly so: its Kane energy 2|p|²/m is under 0.01 eV. The first transition at that point whose mean Kane energy is 1 eV or more lies 0.67 eV higher.", "Some polarisation reaches 1 per μm at 6.01 eV, and at 6.27 eV all of them do, a spread of 0.26 eV. By axis, it is first reached at 6.27 eV across c and 6.01 eV along c.", "Up to 13 eV, the mean ε₂, smoothed, has peaks of 14 at 6.9 eV, 0.64 at 10.9 eV and 2.8 at 12.6 eV.", "The mean indices, the absorption, its onsets and the efficiency are from n and k averaged over the three principal polarisations, whose permittivities are the eigenvalues of the complex tensor. The electronic permittivity is the mean of those eigenvalues in the static limit, and so needn't be the mean index squared.", "The onsets share the error of HSE06's gap. In our tests on crystals other than halides to which it gave 4 to 6 eV, HSE06 missed 14 measured band gaps by 0.4 eV on average, nearly always too narrow, and 28 edges of absorption by as much, either way.", "The remaining notes are on the crystal's structure and ground state.", "The crystal's relaxation began in space group R3m with 4 atoms in the primitive cell, and ended within 0.03 Å of the higher symmetry of space group R-3m."]}, "run_times": {"this_property": ["HSE06 single point with band energies (4 atoms, 108 k-points, bands at 2 k-points): 7 s on 16 vCPUs (AMD EPYC).", "r²SCAN single point with independent-particle optics, 2 runs (4 atoms, 320 k-points): 3 s (1 k-point for the optics, 9 empty bands) and 16 s (14 empty bands) on 4 vCPUs (AMD EPYC).", "Together these used 3.1 vCPU-minutes."]}}